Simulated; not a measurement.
{"fragment": "Al(N(CH3)2)F", "formula": "AlC2H6NF", "face": "D0₂₃-ZrAl₃(110)", "about": "Part of a network of reactions for the thermal atomic layer deposition of ZrAl3 on itself. The slab was cut from the crystal at rev-vdW-DF2's lattice (a = 4.007, c = 17.296 Å), and is 8.6 Å thick, with its lowest 57% of atoms held and Al outermost. In rev-vdW-DF2 it had the lowest surface energy of 26 endings of 5 low-index faces that aren't polar, each in its smallest cell, at chemical potentials midway between those of the film's equilibria with its two neighbouring solids. In rev-vdW-DF2's tests of this slab with Cl, CO and an adatom, a finer k-mesh than the energies' moved an energy of adsorption by up to 0.03 eV (1.9%), a wider cell (where the site was the same) by 0.01 eV (0.7%), and more held layers by 0.05 eV (3.6%), where the percentages are of those energies' mean size. The film is taken to be this form of the crystal, though it may grow in another, or be amorphous.", "method": "Plane-wave PAW DFT. rev-vdW-DF2 made the structures and vibrations, from starts that learned potentials proposed, and r²SCAN+rVV10, optB88-vdW and RPBE are single points on those structures. optB88-vdW is close kin to rev-vdW-DF2, so their agreement shows little, and RPBE has no dispersion, so it binds large fragments too weakly. A star marks what is adsorbed. Each fragment is alone in its cell on a clean face, where a film that grows is crowded and rough. Energies are electronic, with no zero-point energy unless they say so. The slab is Al66Zr18, with its lowest 48 atoms held, in a cell of 1.47 nm² by 25 Å, with a dipole correction. Its k-mesh is 2×2 shifted for structures and 3×3 shifted for energies, which are extrapolated from a Gaussian smearing of 0.2 eV. Each energy had a search for lower electronic states. rev-vdW-DF2's also tested for a magnet, and the other methods have spin only where it found one. Free molecules and solids were relaxed in rev-vdW-DF2 too, in cells and meshes of their own, and each method has one cutoff for them and the slab. Atoms count as bonded within 1.22 times the sum of their covalent radii plus 0.1 Å, and hollows of different stacking aren't told apart. Wavenumbers are with the slab held still, so by the reduced mass the stretch of a bond to one of its atoms is too low, by up to about half where that atom is much the lighter.", "search": "The learned potential PET-MAD relaxed 112 starts, which were made by docking it at random sites. It then tried 96 changes to the lowest. Another learned potential relaxed 144 more starts. DFT relaxed 4 of the proposed structures.", "known_errors": ["Against 9 binding energies of H, O and small molecules on Ru, Rh and Ir, derived from measurements, the mean absolute error was 0.33 eV (29% of the mean size) in rev-vdW-DF2, 0.49 (43%) in r²SCAN+rVV10, 0.33 (29%) in optB88-vdW and 0.29 (25%) in RPBE. In rev-vdW-DF2, all of them were too strong. RPBE's error is mostly that of NH₃ and two alkanes, which it binds too weakly or not at all. In rev-vdW-DF2, 7 differences between them of over 0.2 eV (0.61 on average) were 25% off, and 100% had the right sign. So rev-vdW-DF2 missed our pass mark (0.2 eV and 25%, with differences under 50% off and 85% right in sign). Trends between faces are barely tested. No measured case had a halogen, a precursor or a large ligand, or was on Mo or a compound.", "In all 26 whole reactions that were checked against tabulated enthalpies (of metal halides, carbonyls and RuO₄), all four methods put the way from the gaseous precursor to the film too far uphill, by a mean 1.6 to 1.9 eV a molecule (47% to 57% of the mean size). Their spread doesn't show this error, and how it's shared among the steps is unknown.", "A random 75 early fragments were searched again, about three times as hard and from another seed. In rev-vdW-DF2 that found a state over 0.1 eV lower (3% of a mean formation energy) in 6 of them, by at most 0.8 eV. The larger ones among them had had about 50 to 65 starts on PET-MAD, where later ones have 112."], "first_starts_that_became_something_else_on_PET-MAD": {"Al(N(CH3)2)* + F*": 1}, "formation_energy_eV": {"reaction": "Al(solid) + 2 CH4(g) + NH3(g) + HF(g) → Al(N(CH3)2)F* + 3 H2(g)", "rev-vdW-DF2": -1.5, "r²SCAN+rVV10": -1.38, "optB88-vdW": -1.73, "RPBE": -0.24, "range": "1.49 eV, 123% of their mean size (0.35 eV without RPBE)", "signs": "agree"}, "in_rev-vdW-DF2": {"bonded": "Al to 4 Al and 1 Zr; N to 1 Al", "bonds_to_the_slab_Å": {"Al1–Zr(s)": [2.77], "Al1–Al(s)": [2.81, 2.93, 3.04, 3.14], "N6–Al(s)": [2.01]}, "own_bonds_Å": {"Al1–N6": 1.96, "C2–N6": 1.48, "N6–C7": 1.48, "Al1–F11": 1.69}, "bader_charge_e": -0.58, "bader_charges_e": {"Al1": 1.21, "C2": 0.28, "N6": -1.51, "C7": 0.29, "F11": -0.89}, "work_function_eV": {"clean": 4.21, "with_it": 4.17}, "d_band_centre_of_the_bonded_atoms_when_clean_eV": 1.24, "largest_move_of_a_slab_atom_Å": 0.23, "poses_and_their_eV_above_it_on_the_structures_mesh": [["Al to 4 Al and 1 Zr; N to 1 Al", 0.0], ["Al to 4 Al and 1 Zr; N to 1 Al", 0.1], ["Al to 2 Al and 1 Zr; N to 1 Al; F to 1 Al", 0.26], ["Al to 2 Al and 1 Zr; N to 1 Al; F to 1 Al", 0.31]], "structure_Å": "Al1 0.00 0.00 1.27; C2 2.39 1.08 2.50; H3 3.48 1.04 2.61; H4 1.94 1.16 3.51; H5 2.13 1.98 1.93; N6 1.88 -0.13 1.81; C7 2.19 -1.32 2.63; H8 1.72 -1.24 3.63; H9 1.81 -2.23 2.14; H10 3.28 -1.43 2.75; F11 -0.89 -0.18 2.69; Zr(s) -0.29 0.19 -1.48; Al(s) -0.76 2.67 0.04; Al(s) -2.80 0.67 0.00; Al(s) 2.43 -0.31 -0.12; Al(s) 0.28 -2.43 -0.35"}, "run_times": ["a search for a fragment's poses with the learned potential PET-MAD (95 atoms): 641 s on 16 vCPUs (Intel Xeon).", "relaxations with a learned potential, and not DFT (95 atoms): 31 s on one shared H100.", "rev-vdW-DF2 relaxation of a slab, 5 runs (84 to 95 atoms): 34 to 116 s each on 16 vCPUs (AMD EPYC, Intel Xeon).", "rev-vdW-DF2 single point on a slab, with a search for lower electronic states, 3 runs (84 to 95 atoms): 63 to 272 s each on 16 vCPUs (AMD EPYC, Intel Xeon).", "r²SCAN+rVV10 single point on a slab, with a search for lower electronic states, 2 runs (84 to 95 atoms): 99 to 274 s each on 16 vCPUs (AMD EPYC, Intel Xeon).", "optB88-vdW single point on a slab, with a search for lower electronic states, 2 runs (84 to 95 atoms): 56 to 64 s each on 16 vCPUs (AMD EPYC).", "RPBE single point on a slab, with a search for lower electronic states, 2 runs (84 to 95 atoms): 31 to 60 s each on 16 vCPUs (AMD EPYC).", "rev-vdW-DF2 force constants of an adsorbate by finite differences in the DFT code, 2 runs (95 atoms): 404 to 439 s each on 16 vCPUs (AMD EPYC)."]}